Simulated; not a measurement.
{"formula": "Ir4Ga8B", "space_group": "I4_1/acd", "property": "plasma frequency and Fermi velocity", "method": {"name": "r²SCAN", "program": "The DFT code and BoltzTraP2 26.3.1", "known_error": "In our tests on 28 metals, its plasma frequencies missed the measured ones by 13% in the median and were mostly too high, most of all in the magnets Fe and FeSn, at 1.7 and 2.6 times the measured."}, "notes": ["BoltzTraP2 interpolated the bands from 187 irreducible k-points. The sums over the Fermi surface are at 300 K, without spin–orbit coupling. The plasma frequency is Drude's, unscreened. All electrons are taken to have one mean free path λ, which isn't calculated. Correlations that make electrons heavier are left out."], "values": {"plasma_frequency_eV": 1.95, "rms_fermi_velocity_1e5_m_per_s": 2.69, "resistivity_times_mean_free_path_1e-16_ohm_m2": 37.5, "lowest_plasma_frequency_eV": 1.34, "highest_plasma_frequency_eV": 2.2, "resistivity_times_mean_free_path_along_best_axis_1e-16_ohm_m2": 29.9, "resistivity_times_mean_free_path_along_worst_axis_1e-16_ohm_m2": 75.3}, "structure": {"origin_choice": 2, "cell": {"a": 8.532, "c": 21.094}, "sites": [["Ir", "16d", 0, 0.25, 0.0228], ["Ir", "16f", 0.1763, 0.4263, 0.125], ["Ga", "32g", 0.0614, 0.035, 0.3117], ["Ga", "32g", 0.0638, 0.0346, 0.4406], ["B", "8b", 0, 0.25, 0.125]], "relaxed_in": "r²SCAN", "starting_structure": "a measured one from the Crystallography Open Database"}, "ground_state": {"method": "r²SCAN", "program": "dft", "energy_above_hull_meV_per_atom": 0, "magnetic_order": "none"}, "notes_on_the_results": {"notes": ["The plasma frequency is 2.20 eV in the ab plane and 1.34 along c, with a root mean square of 1.95. On their own k-mesh, these sums have 0.30 states per eV and atom at the Fermi level.", "The resistivity times λ is 29.9 × 10⁻¹⁶ Ω m² in the ab plane and 75.3 along c, with a harmonic mean of 37.5.", "The remaining notes are on the crystal's structure and ground state.", "The ground state's Fermi level lies about 0.7 eV below a gap of about 0.5 eV, with 4 holes between them for every 52 atoms."]}, "run_times": {"this_property": ["r²SCAN single point with band energies, 7 runs (52 atoms, 75 k-points): from 34 s (bands at 20 k-points) to 5.7 min (bands at 320 k-points) on 16 vCPUs (AMD EPYC), summing to 20 min.", "BoltzTraP2, band interpolation and Boltzmann transport, 4 runs (52 atoms, 8 bands): from 3 s (20 irreducible k-points) to 4 s (187 irreducible k-points) on 4 vCPUs (AMD EPYC), summing to 13 s.", "Together these used 5.4 vCPU-hours."]}}